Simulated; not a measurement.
{"formula": "HgZn2Se3", "space_group": "Cc", "property": "doping limits", "method": {"name": "r²SCAN+rVV10 supercells of the charged native defects, at one k-point, corrected for their size, and set against HSE06's band edges", "program": "VASP 6.6.1, with our DFT code for the band edges and the permittivity, and pydefect 0.10.1 for the correction", "known_error": "Where two crystals' limits differed by 0.75 eV or more, the one with the lower value had reached the higher measured carrier density in 26 of 26 p-type pairs, mostly against three oxides, and 36 of 47 n-type ones, and in wide gaps the limits can be too hopeful by 0.7 eV or more."}, "notes": ["The limits are from vacancies of Hg, Zn and Se; interstitial Hg, Zn and Se; the antisites Se on Hg, Se on Zn, Hg on Se and Zn on Se. Net charges are in brackets, with any spin. With its electrons paired, each is taken at its usual charges, or, if it has none, at growing charges of both signs, up to one that is too great for it, and beyond 4 only as far as its ions' full charges lead. Unpaired electrons are tried where one of those states has a level for them. A listed state needn't be the defect's stable one anywhere in the gap, and at a high charge may include carriers that the host traps beside it. The supercell has 48 atoms, and its images lie 10.8 Å apart. There, at one mean-value k-point, away from Γ, VASP relaxed 82 defect structures with PBEsol, and then, with r²SCAN+rVV10, each defect's best at each charge that it held. A relaxation stops, often at its first step in the second functional, once it is predicted to gain under 4 meV more in the first or 8 meV in the second, and that gain is counted. One that runs out of steps may have up to 50 meV left. The size correction (after Kumagai and Oba) uses a static permittivity of 12.6 to 13.4 by axis.", "A limit is the Fermi level at which the first of these native defects costs nothing, and says nothing of whether a dopant dissolves or is shallow.", "The remaining notes are on the crystal's structure and ground state.", "Without spin–orbit coupling, a narrow gap in r²SCAN+rVV10 of a compound of Sb, Te, Hg or Tl can be too wide as well as too narrow.", "With spin–orbit coupling a gap in r²SCAN+rVV10 is usually too narrow, so it needn't be nearer the real one than the gap without."], "caution": "Some of these results are doubtful; see the notes after them.", "values": {"host_band_gap_eV": 1.44, "p_type_limit_above_valence_band_eV": -0.29, "n_type_limit_below_conduction_band_eV": -0.1, "growth_for_these_limits": "the best for each doping"}, "structure": {"cell": {"a": 7.094, "b": 12.335, "c": 7.073, "beta": 109.09}, "sites": [["Hg", "4a", 0, 0.0873, 0], ["Zn", "4a", 0.0025, 0.417, 0.0037], ["Zn", "4a", 0.0034, 0.2545, 0.5056], ["Se", "4a", 0.1055, 0.4184, 0.3698], ["Se", "4a", 0.1379, 0.2629, 0.8726], ["Se", "4a", 0.1405, 0.0947, 0.3961]], "relaxed_in": "r²SCAN+rVV10", "starting_structure": "a calculated one from the Alexandria database"}, "ground_state": {"method": "r²SCAN+rVV10", "program": "our DFT code", "energy_above_hull_meV_per_atom": 15, "magnetic_order": "none"}, "notes_on_the_results": {"notes": ["Aligned by the mean electrostatic potential, HSE06's valence-band top lies 0.29 eV below r²SCAN+rVV10's, and its conduction-band bottom 0.28 eV above r²SCAN+rVV10's, whose gap is 0.87 eV with the supercell's settings. These values leave out spin–orbit coupling, which narrows the ground state's gap by 0.11 eV. The chemical potentials are bounded by the crystal's competing phases, calculated in our DFT code with r²SCAN+rVV10 at 0 K. Any lower form of its own formula is ignored. These energies put the crystal 15 meV per atom above its competing phases of other formulas, which is within the functional's error, so it is taken as level with them, which narrows the chemical potentials' range or fixes them.", "p-type limit: −0.29 eV, counted from the valence-band top into the gap, and so inside the band. Only with the Fermi level there would interstitial Zn (2+) cost nothing. By HSE06's edges that is too near the edge to tell whether p-type doping is hindered. This is with chemical potentials, counted from the elements at 0 K, of −0.51 eV for Hg, −1.66 eV for Zn and 0.00 eV for Se, in equilibrium with elemental Se, solid HgSe from the Materials Project and solid ZnSe from the Materials Project.", "In that growth, with the Fermi level at the valence-band top, the formation energies, in the order in which the donors would pin it, are 0.59 eV for interstitial Zn (2+), 0.94 eV for interstitial Hg (2+), 0.98 eV for Se on Zn (2+), 1.02 eV for the Se vacancy (2+), 1.07 eV for Hg on Se (2+), 1.17 eV for Se on Hg (2+), 2.84 eV for Zn on Se (4+), 1.18 eV for Se on Zn (+, spin 1/2), 1.24 eV for Se on Hg (+, spin 1/2), 3.19 eV for Zn on Se (2+), 2.21 eV for Hg on Se (+, spin 1/2) and 3.93 eV for Zn on Se (+, spin 1/2). Interstitial Zn (2+) has 4 Se at 2.46 to 2.56 Å, 1 Zn at 3.00 Å and 1 Hg at 3.01 Å.", "n-type limit: −0.10 eV, counted from the conduction-band bottom into the gap, and so inside the band. Only with the Fermi level there would the Zn vacancy (2−) cost nothing. By HSE06's edges that is too near the edge to tell whether n-type doping is hindered. This is with chemical potentials, counted from the elements at 0 K, of 0.00 eV for Hg, −1.15 eV for Zn and −0.51 eV for Se, in equilibrium with elemental Hg, solid HgSe from the Materials Project and solid ZnSe from the Materials Project.", "In that growth, with the Fermi level at the conduction-band bottom, the formation energies, in the order in which the acceptors would pin it, are 0.20 eV for the Zn vacancy (2−), 0.39 eV for the Hg vacancy (2−), 1.62 eV for the Se vacancy (2−), 2.98 eV for Hg on Se (2−), 4.77 eV for Hg on Se (3−, spin 1/2), 6.38 eV for Hg on Se (4−), 1.76 eV for the Se vacancy (−, spin 1/2), 7.34 eV for Zn on Se (4−), 3.71 eV for interstitial Se (2−), 4.12 eV for Zn on Se (2−), 2.62 eV for Hg on Se (−, spin 1/2), 3.40 eV for interstitial Se (−, spin 1/2) and 3.80 eV for Zn on Se (−, spin 1/2). Where a defect costs more at a greater charge, by these energies it never takes that charge with the Fermi level in the gap. For a lower form of Hg on Se (4−) and a lower form of Zn on Se (4−) there is only a rough estimate from PBEsol, by which each would pin the Fermi level later. Around the Zn vacancy (2−), its 4 nearest Se (at first 2.43 to 2.46 Å away) move by 0.1 to 0.3 Å inwards.", "Se on Hg (4+), Se on Hg (3+), Se on Zn (4+), Se on Zn (3+), Hg on Se (4+) and Hg on Se (3+) are left out, since each doesn't hold that charge here, and takes electrons from the valence band or from distant atoms. Zn on Se (3−) is left out, since it doesn't hold that charge here, and gives electrons to the conduction band or to distant atoms. Whether a defect holds a charge was tested only in PBEsol or r²SCAN, so a state that is left out might be held with the Fermi level between r²SCAN's band edge and HSE06's. Both limits lie beyond r²SCAN's own band edges, so such a state could pin the Fermi level sooner. A hole or an electron in a wide orbital that is made of a band's own states is taken to move with that band's edge from r²SCAN to HSE06. The formation energies above include that change, which is 0.56 eV for Hg on Se (4−), 0.28 eV for Hg on Se (3−, spin 1/2) and 0.56 eV for Zn on Se (4−)."]}, "run_times": {"this_property": ["Our DFT code, r²SCAN single point, 2 runs (12 atoms): 14 s (36 k-points) and 34 s (135 k-points) on 4 vCPUs (AMD EPYC).", "Our DFT code, r²SCAN single point with band energies (12 atoms, 100 k-points, bands at 150 k-points): 22 s on 16 vCPUs (AMD EPYC).", "Our DFT code, r²SCAN single point with band energies, 2 runs (12 atoms): 22 s (4×4×4 k-mesh, bands at 4 k-points) and 26 s (100 k-points, bands at 5 k-points) on 4 vCPUs (AMD EPYC).", "Our DFT code, HSE06 single point (12 atoms, 4×4×4 k-mesh): 2.6 min on 16 vCPUs (AMD EPYC).", "Our DFT code, r²SCAN DFPT Γ-point phonons, permittivity and Born charges with their ground state (12 atoms, 100 k-points, further k-points of its own for the field's response): 3.1 min on 16 vCPUs (AMD EPYC).", "pydefect, finite-size charge corrections, 107 runs: 2 to 4 s each on 4 vCPUs, summing to 3.9 min.", "Its runs, timed or not, include those on the perfect crystal, and any on an element, but not those behind its hull of competing phases."]}}